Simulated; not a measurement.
{"formula": "PuS2O9", "space_group": "P-1", "property": "altermagnetism and spin splitting", "method": {"name": "r²SCAN+U (U = 1 eV on Pu)", "program": "dft", "known_error": "Its classing of a given order agreed with a second analysis for all 137 antiferromagnets in our tests, so it is as sure as the calculated order and structure."}, "notes": ["These values belong to the calculated collinear order, which may well not be the real one, and another order would have others.", "The values leave out spin–orbit coupling.", "The remaining notes are on the crystal's structure and ground state.", "The moments on plutonium are the spins alone, without the orbital moment, which opposes the spin and is usually as large or larger. The real moments on plutonium, and their order, may be quite different, or they may vanish.", "r²SCAN+U can choose the wrong magnetic order, or give one to a crystal that really has none."], "caution": "The crystal's structure or ground state is in some doubt; see the notes after the results.", "structure": {"cell": {"a": 6.501, "b": 6.849, "c": 8.002, "alpha": 87.39, "beta": 78.84, "gamma": 75.48}, "sites": [["Pu", "2i", 0.2041, 0.2003, 0.253], ["S", "2i", 0.0194, 0.7488, 0.1496], ["S", "2i", 0.3953, 0.2586, 0.6455], ["O", "2i", 0.0314, 0.7942, 0.6041], ["O", "2i", 0.0184, 0.2902, 0.0167], ["O", "2i", 0.0977, 0.5665, 0.2415], ["O", "2i", 0.147, 0.8949, 0.144], ["O", "2i", 0.2086, 0.136, 0.739], ["O", "2i", 0.3328, 0.3222, 0.4825], ["O", "2i", 0.3865, 0.4166, 0.7576], ["O", "2i", 0.4128, 0.9084, 0.3759], ["O", "2i", 0.4398, 0.1943, 0.1105]], "relaxed_in": "r²SCAN+U (U = 1 eV on Pu)", "starting_structure": "a guess, made by putting other elements into another crystal's structure, and relaxing or resizing it with learned potentials"}, "values": {"is_altermagnet": false, "largest_spin_moment_within_a_sphere_μB": 1.62}, "ground_state": {"method": "r²SCAN+U", "program": "dft", "energy_above_hull_meV_per_atom": 0, "magnetic_order": "antiferromagnetic", "kind_of_order_is_decided_in_this_method": false}, "notes_on_the_results": {"notes": ["In the calculated order, spins are opposed in all of the Pu–Pu pairs at 5.33 Å and in all at 5.37 Å. The real crystal's pattern can be another.", "It isn't an altermagnet, since an inversion takes one spin's atoms to the other's, which makes the two spins' bands the same at every k-point. None of the orders that were searched is one.", "The remaining notes are on the crystal's structure and ground state.", "The magnetic order is undecided, since the lowest states are too close to rank with confidence."]}}